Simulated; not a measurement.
{"formula": "LaPd2", "space_group": "Cmcm", "property": "electric field gradients and quadrupole couplings", "method": {"name": "r²SCAN", "program": "our DFT code", "known_error": "In our tests on 74 crystals, 83 quadrupole couplings of various elements lay typically 10% from the measured ones, and within 25% four times in five, though small ones can be far off."}, "notes": ["The gradients are for atoms at rest. Vzz is the tensor's principal value of largest size. A coupling is the size of eQVzz/h, for the isotope's tabulated quadrupole moment Q (Stone, IAEA, INDC(NDS)-0833, 2021). A site's number counts its element's sites in the structure's order."], "caution": "Some of these results are doubtful; see the notes after them.", "values": {"sites": {"La": {"Vzz_1e21_V_per_m2": -8.77, "asymmetry": 0.21, "Vzz_axis": "along b (towards a neighbouring Pd)", "isotope": "139La", "quadrupole_coupling_size_MHz": 43.7, "highest_NQR_line_MHz": 9.32}, "Pd1": {"Vzz_1e21_V_per_m2": -10.8, "asymmetry": 0.91, "isotope": "105Pd", "quadrupole_coupling_size_MHz": 172, "highest_NQR_line_MHz": 46.0}, "Pd2": {"Vzz_1e21_V_per_m2": -13.8, "asymmetry": 0.41, "isotope": "105Pd", "quadrupole_coupling_size_MHz": 221, "highest_NQR_line_MHz": 64.3}}}, "structure": {"cell": {"a": 4.317, "b": 10.148, "c": 5.811}, "sites": [["La", "4c", 0, 0.322, 0.25], ["Pd", "4a", 0, 0, 0], ["Pd", "4c", 0, 0.6093, 0.25]], "relaxed_in": "r²SCAN", "starting_structure": "a calculated one from the Alexandria database"}, "ground_state": {"method": "r²SCAN", "program": "our DFT code", "energy_above_hull_meV_per_atom": 22, "magnetic_order": "none"}, "notes_on_the_results": {"notes": ["The gradient at Pd1 and Pd2 is what is left of large parts that cancel. In our repeats of gradients over 0.3 × 10²¹ V/m² that passed our other checks, our DFT code's and VASP's sizes differed by over a quarter at 3 of 36 sites of Pd and 12 of 55 of Pt.", "At Pd1 and Pd2, a coarser mesh of k-points may change the gradient by up to a quarter, or by 0.04 × 10²¹ V/m² where it is small.", "Where the asymmetry is near 1, Vzz's sign and axis say little.", "The remaining notes are on the crystal's structure and ground state.", "Learned potentials relaxed some other structures of this formula and put them higher, and DFT didn't calculate them, so one may still be lower."]}, "run_times": {"this_property": ["Our DFT code, r²SCAN single point with electric field gradients, 2 runs (6 atoms): 12 s (1,620 k-points) and 14 s (3,072 k-points) on 16 vCPUs (AMD EPYC)."]}}